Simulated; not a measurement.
{"formula": "Y2FeGaC", "space_group": "P4/mmm", "property": "surface energy and work function", "of": {"face": "(0 0 1)", "termination": "half a plane of FeGa, with Y2C at 1.88 Å beneath it as cut"}, "method": {"name": "r²SCAN on a slab", "program": "dft", "known_error": "In our r²SCAN tests on four faces of Fe and Ni, work functions were 0.25 to 1.0 eV too low, and Fe's mean surface energy matched measurement; other magnets' are untested."}, "notes": ["The slab was started in the crystal's magnetic order, and no other was tried at the face.", "The surface stress is rough: in our test on one face of a metal, it went from 0.8 to 1.9 N/m with the mesh and the thickness.", "The moments are sizes, for each element's outermost atoms, however deep those lie. Each is within a sphere whose radius is about 0.4 of its atom's shortest bond, so a change in that bond at the face changes the value by that alone.", "The cut leaves half of one plane on each side, and a face that ends in a whole plane can have very different values.", "The cut breaks 16.1 Y–Fe (3.12 Å), 16.1 Y–Ga (3.12 Å) and 4.0 Fe–C (1.88 Å) bonds per nm², for the two new faces together.", "The slab is bare and stoichiometric. A learned potential (PET-OMat) chose its cut and starting positions, from which r²SCAN relaxed it. A reconstruction may have been missed, and no other thickness was tried.", "The remaining notes are on the crystal's structure and ground state.", "r²SCAN puts the magnetic metals Cr, Fe and Co too low in energy beside many of their compounds, so one that has been made can seem unstable, most of all where that element is among its competing phases.", "r²SCAN can give a metal moments that are too large, or that the real one lacks, and can choose the wrong order."], "structure": {"cell": {"a": 4.98, "c": 3.756}, "sites": [["Y", "2e", 0, 0.5, 0.5], ["Fe", "1a", 0, 0, 0], ["Ga", "1c", 0.5, 0.5, 0], ["C", "1b", 0, 0, 0.5]], "relaxed_in": "r²SCAN", "starting_structure": "a calculated one from the Alexandria database", "slab": {"atoms": 30, "thickness_A": 11.3, "surface_cell": {"a": 4.98, "b": 9.97, "gamma": 90.0}}}, "values": {"surface_energy_J_per_m2": 1.71, "work_function_eV": 3.89, "tensile_surface_stress_averaged_over_directions_N_per_m": 0.9, "outer_atoms_move_out_from_slab_middle_A": {"Fe": -0.12, "Ga": -0.02}, "moment_within_spheres_of_topmost_atoms_μB": {"Fe": 2.48}, "their_moment_within_spheres_in_the_crystal_μB": {"Fe": 2.15}}, "ground_state": {"method": "r²SCAN", "program": "dft", "energy_above_hull_meV_per_atom": 30, "magnetic_order": "antiferromagnetic"}, "notes_on_the_results": {"notes": ["Another cut of this face gives 1.69 J/m², as the mean of its two sides."]}, "run_times": {"this_property": ["The learned potential PET-OMat, first guess at the structure, which DFT may not use (10 atoms): 6 s on 4 vCPUs (AMD EPYC).", "The learned potential PET-OMat, screening and relaxations of candidate slabs, 3 runs (at most 96 atoms): from 32 s (1 face) to 4.6 min (12 faces) on 16 vCPUs (AMD EPYC), summing to 7.2 min.", "r²SCAN relaxation in a fixed cell, 5 runs (spin-polarised, cell with vacuum): from 69 s (30 atoms, 25 k-points, 6 steps) to 11 min (60 atoms, 16 k-points, 11 steps) on 16 vCPUs, summing to 27 min.", "r²SCAN single point, 9 runs (spin-polarised): from 16 s (10 atoms, 1,134 k-points) to 6.5 min (30 atoms, 64 k-points, cell with vacuum) on 16 vCPUs, summing to 27 min.", "Together these used 16 vCPU-hours.", "These runs were for 5 cuts of its faces together."]}}